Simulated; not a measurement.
{"formula": "Y12Co6Bi", "space_group": "Im-3", "property": "magnetic ordering temperature, exchange couplings and magnons", "method": {"name": "r²SCAN linear response, with a classical Monte Carlo", "program": "The DFT code and UppASD 6.0.2"}, "notes": ["The spins are turned slightly, with all the electrons free to relax, and the energy is mapped on E = −Σ J e·e over pairs of unit vectors, so a positive J favours parallel spins.", "The Curie–Weiss temperature is much rougher than an ordering temperature, and can have the wrong sign where couplings compete.", "A coupling's neighbours are the number of such pairs that an atom of its first site has, on average.", "The values leave out spin–orbit coupling.", "The remaining notes are on the crystal's structure and ground state.", "r²SCAN puts the magnetic metals Cr, Fe and Co too low in energy beside many of their compounds, so one that has been made can seem unstable, most of all where that element is among its competing phases.", "r²SCAN can give a metal moments that are too large, or that the real one lacks, and can choose the wrong order."], "caution": "Some of these results are doubtful; see the notes after them.", "structure": {"cell": {"a": 9.759}, "sites": [["Y", "24g", 0, 0.195, 0.3049], ["Co", "12e", 0.1106, 0, 0.5], ["Bi", "2a", 0, 0, 0]], "relaxed_in": "r²SCAN", "starting_structure": "a calculated one from the Alexandria database"}, "values": {"curie_temperature_K": 214, "mean_field_temperature_K": 336, "curie_weiss_temperature_K": 336, "model_keeps_the_order": true, "magnon_bandwidth_meV": 325, "mean_spins_by_hirshfeld_partitioning_μB": {"Co": 0.83}, "chief_couplings": [{"pair": "Co–Co", "distance_Å": 2.16, "neighbours": 1, "J_meV": 42.7}, {"pair": "Co–Co", "distance_Å": 3.95, "neighbours": 4, "J_meV": 2.7}, {"pair": "Co–Co", "distance_Å": 6.06, "neighbours": 4, "J_meV": 4.7}, {"pair": "Co–Co", "distance_Å": 6.28, "neighbours": 8, "J_meV": 1.1}, {"pair": "Co–Co", "distance_Å": 7.42, "neighbours": 4, "J_meV": -1.1}, {"pair": "Co–Co", "distance_Å": 9.76, "neighbours": 2, "J_meV": 1.4}, {"pair": "Co–Co", "distance_Å": 9.76, "neighbours": 4, "J_meV": 0.4}]}, "ground_state": {"method": "r²SCAN", "program": "dft", "energy_above_hull_meV_per_atom": 13, "magnetic_order": "ferrimagnetic"}, "notes_on_the_results": {"notes": ["In this calculation it is a metal. The moment on Y (0.32 μB) counts as induced, and not as a spin. Induced moments are by Hirshfeld's partitioning. The spins of Co are given the atoms' own moments, by Hirshfeld's partitioning, since the DFT code's figure for the moment that turns with each is much smaller, or of the other sign. The magnons depend on that choice, and are rough.", "All of one atom's couplings add up to: Co +86.8 meV. The model fades them out between 12 and 24 Å, and each sum is of the faded ones, though the chief couplings are given whole.", "In the model this order is stable against every small turn, so no spiral, canting or other order lies lower.", "Moments this small change their size as they turn, which the model leaves out, so the temperatures may be wrong by a factor of two or more.", "The magnons are from linear spin-wave theory without anisotropy, and the stiffness D of ħω = Dq² is 3060 meV Å². That is an exchange stiffness A of 2.9 pJ/m. The stiffness is for the crystal's own net moment, which is 0.23 times the sum of the model's spins. With the two so far apart, neither stiffness is given as a value. The higher magnons would be broadened by the electrons' spin flips. The model holds these small moments at a fixed size, so its magnons may be far off.", "The response is on a k-mesh of 216 points, with a smearing of 0.1 eV.", "A metal's distant couplings converge slowly. In our test on 142 metals of up to 16 atoms, by the force theorem, a k-mesh 1.5 times as fine, with the couplings faded out by 36 Å, changed the mean-field temperature by a median 1%. It changed those stiffnesses and magnon speeds that we would give as values by a median 3%, and one in ten by over 14%, and it reversed the order's stability against small turns in 9 of the metals."]}, "run_times": {"this_property": ["r²SCAN single point (19 atoms, 32 k-points, spin-polarised, light settings): 14 s on 4 vCPUs (AMD EPYC).", "r²SCAN single point with exchange couplings (19 atoms, 6×6×6 k-mesh, spin-polarised): 24 min on 16 vCPUs (Intel Xeon).", "UppASD, classical Heisenberg Monte Carlo temperature scan with the model's ground state and spin waves (6 spins and 2,283 couplings per cell, supercells of some thousands of spins): 5.2 min on 2 vCPUs (AMD EPYC).", "Together these used 6.6 vCPU-hours."]}}